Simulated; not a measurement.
{"formula": "LiSrGaN2", "space_group": "C2/m", "property": "lattice thermal conductivity", "of": {"temperature_K": 600}, "method": {"name": "the phonons' Boltzmann equation with three-phonon, four-phonon and isotope scattering, and wave-like tunnelling between branches, on forces from r²SCAN", "program": "The DFT code, phono3py 4.13 and FourPhonon 1.3, with our own scripts for the force constants", "known_error": "In our test of r²SCAN near 300 K on 7 crystals with such strongly damped phonons, it was typically a factor of 1.4 from the measured value, and mostly too low."}, "notes": ["The conductivity is a mean over directions, for the perfect lattice as it is at 0 K, whether or not that survives to this temperature.", "The force constants were fitted to the forces in 70 randomly displaced supercells, with Born charges found by perturbation theory with r²SCAN.", "The strongest bonds set the cubic forces' share, which says little of a loosely held atom.", "The carriers' medians are weighted by the heat that each mode carries, and that of the free path needn't be the product of the other two. These medians follow whichever modes still carry the heat, so more scattering can raise them.", "Branches are counted from the lowest at each wavevector.", "The phonons' mesh has 210 wavevectors, and a listed mode's share of the heat is that of all its equivalent wavevectors together. The modes nearest Γ also stand for the longer waves that the mesh misses, so their shares, and those of the lowest frequencies, depend on the mesh. The four-phonon rates are sampled at random, so the lifetime and share of a mode that is scattered mostly that way can be far off.", "Tunnelling between branches is in the conductivity, and is left out of the shares of the heat and of the medians.", "An element's sites are numbered in the order in which the structure lists them.", "Wavevectors q are in the reciprocal axes of the conventional cell.", "The remaining notes are on the crystal's structure and ground state.", "The gap in r²SCAN is typically 20 to 30% too narrow, by our tests."], "caution": "Some of these results are doubtful; see the notes after them.", "structure": {"cell": {"a": 6.071, "b": 10.126, "c": 12.654, "beta": 91.32}, "sites": [["Li", "4i", 0.0936, 0, 0.4177], ["Li", "8j", 0.1299, 0.1829, 0.1818], ["Sr", "4g", 0, 0.3193, 0], ["Sr", "4h", 0, 0.3338, 0.5], ["Sr", "4i", 0.4469, 0, 0.243], ["Ga", "4i", 0.1081, 0, 0.9115], ["Ga", "8j", 0.1515, 0.1626, 0.6879], ["N", "4i", 0.2181, 0, 0.066], ["N", "4i", 0.2486, 0, 0.6096], ["N", "8j", 0.1733, 0.178, 0.3502], ["N", "8j", 0.2027, 0.1593, 0.8429]], "relaxed_in": "r²SCAN", "starting_structure": "a measured one from the Crystallography Open Database"}, "values": {"conductivity_W_per_m_K": 1.6, "conductivity_by_axis_W_per_m_K": {"a": 1.7, "b": 1.5, "c": 1.6}, "isotopically_pure_conductivity_W_per_m_K": 1.6, "conductivity_in_100_nm_grains_W_per_m_K": 1.4, "conductivity_by_axis_within_one_100_nm_grain_W_per_m_K": {"a": 1.5, "b": 1.3, "c": 1.4}, "frequency_below_which_heat_is_carried_in_100_nm_grains_cm-1": {"50%": 61, "90%": 190}, "percent_of_heat_by_the_lowest_three_branches_in_100_nm_grains": 60, "lattice_thermal_diffusivity_mm2_per_s": 0.54, "isochoric_heat_capacity_MJ_per_m3_K": 2.99, "heat_carriers": {"median_free_path_nm": 17, "median_speed_km_per_s": 3.2, "median_lifetime_ps": 4.5, "percent_of_heat_capacity_that_carries_half_the_heat": 0.29}, "frequency_below_which_heat_is_carried_cm-1": {"50%": 51, "90%": 166}, "percent_of_heat_by_frequency_cm-1": {"0 to 50": 47, "50 to 100": 31, "100 to 150": 10, "150 to 200": 4, "200 to 250": 2, "250 to 300": 0, "300 to 350": 1, "over 350": 5}, "percent_of_heat_by_branch": {"1": 20, "2": 26, "3": 20, "4": 4, "5": 6, "6": 0, "7 to 90": 24}, "modes_that_carry_the_most_heat": [{"branch": 3, "at": "q = (1/7, 0, 0)", "equivalent_wavevectors": 2, "frequency_cm-1": 48, "speed_km_per_s": 5.9, "lifetime_ps": 8.3, "percent_of_heat": 5.3}, {"branch": 3, "at": "q = (0, 1/5, 0)", "equivalent_wavevectors": 2, "frequency_cm-1": 36, "speed_km_per_s": 5.2, "lifetime_ps": 12, "percent_of_heat": 4.7}, {"branch": 3, "at": "q = (1/7, 1/5, 0)", "equivalent_wavevectors": 4, "frequency_cm-1": 63, "speed_km_per_s": 5.3, "lifetime_ps": 5.0, "percent_of_heat": 4.3}, {"branch": 2, "at": "q = (0, 1/5, 1/3)", "equivalent_wavevectors": 4, "frequency_cm-1": 41, "speed_km_per_s": 3.4, "lifetime_ps": 9.0, "percent_of_heat": 3.6}, {"branch": 2, "at": "q = (0, 1/5, 0)", "equivalent_wavevectors": 2, "frequency_cm-1": 27, "speed_km_per_s": 3.9, "lifetime_ps": 14, "percent_of_heat": 3.1}, {"branch": 2, "at": "q = (1/7, 0, 0)", "equivalent_wavevectors": 2, "frequency_cm-1": 31, "speed_km_per_s": 3.6, "lifetime_ps": 12, "percent_of_heat": 3.1}, {"branch": 2, "at": "q = (1/7, 1/5, 0)", "equivalent_wavevectors": 4, "frequency_cm-1": 37, "speed_km_per_s": 3.4, "lifetime_ps": 7.6, "percent_of_heat": 2.6}, {"branch": 1, "at": "q = (1/7, 0, 0)", "equivalent_wavevectors": 2, "frequency_cm-1": 29, "speed_km_per_s": 3.5, "lifetime_ps": 11, "percent_of_heat": 2.5}], "heat_capacity_weighted_anharmonic_linewidth_percent_of_frequency": 5.5, "cubic_forces_at_classical_thermal_displacements_percent_of_harmonic": 24, "four_phonon_percent_of_heat_carrying_phonons_scattering": 16, "tunnelling_percent_of_conductivity": 36}, "ground_state": {"method": "r²SCAN", "program": "dft", "energy_above_hull_meV_per_atom": 0, "magnetic_order": "none"}, "notes_on_the_results": {"notes": ["The conductivity would be 14% higher without four-phonon scattering, and unchanged in the relaxation-time approximation.", "Our own correction for the longest sound waves, which phono3py's mesh samples poorly, gives 13% of the conductivity.", "The grains' walls are taken to scatter every phonon. The conductivity in grains includes 0.58 W/(m K) of tunnelling, which was calculated again with the walls' scattering added to the modes' widths. The values by axis within one grain include tunnelling.", "Tunnelling isn't calculated again for the mean values without four-phonon scattering and with one isotope of each element, but is held at 0.58 W/(m K).", "By the fitted force constants, the lowest optical mode at Γ is 71 cm⁻¹, moving the atoms mostly along b, with 86% of its kinetic energy on Sr (85% on Sr3) and 10% on Ga; and the lowest mode of the waves that double the cell, at q = (0, 0, 1/2), is 43 cm⁻¹, moving the atoms mostly along b, with 51% of its kinetic energy on Sr (28% on Sr2 and 22% on Sr3), 33% on Ga (30% on Ga2) and 11% on N. A mode can be low because its atoms are heavy, so these shares needn't show which atom is held most loosely.", "At 600 K its phonons are strongly damped. Heat then also shifts their frequencies, which is left out, and can change the value by a third or more.", "A separate calculation of its harmonic spectrum, by frozen waves, found no imaginary mode at its own wavevectors."]}, "run_times": {"this_property": ["Drawing of randomly displaced supercells: 3 s on 4 vCPUs (AMD EPYC).", "r²SCAN single point, 70 runs: from 10 s (120 atoms, 2 k-points) to 89 s (150 atoms, 6 k-points) on 16 vCPUs (Intel Xeon), summing to 29 min.", "r²SCAN single point, 4 runs (90 atoms, 2 k-points): 30 to 31 s each on 4 vCPUs (Intel Xeon), summing to 2.0 min.", "r²SCAN DFPT permittivity and Born charges with their ground state (30 atoms, 42 k-points, further k-points of its own for the field's response): 37 s on 16 vCPUs (AMD EPYC).", "phono3py and FourPhonon, phonon Boltzmann transport with three-phonon scattering and randomly sampled four-phonon processes, after a fit of force constants to given forces (30 atoms, 210 three-phonon q-points): 13 min on 16 vCPUs (AMD EPYC).", "Together these used 11 vCPU-hours."]}}